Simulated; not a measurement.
{"formula": "Ti5ZnAl4", "space_group": "P4/mmm", "property": "magnetic moments under pressure", "method": {"name": "r²SCAN, from cells of slightly less and more volume with the shape and atoms relaxed, at 0 K", "program": "dft", "known_error": "In our tests of r²SCAN on three strongly magnetic metals, the net moment's fall with pressure was within 12% of the measured one in two of them, but three times too small in YFe₂, and in 29 crystals whose d ln m/d ln V was 1 or more, another meta-GGA found no magnetic order in half, and typically differed by a factor of two in the rest."}, "notes": ["The remaining notes are on the crystal's structure and ground state.", "A non-collinear magnetic order, of which none was calculated, may be lower.", "r²SCAN can give a metal moments that are too large, or that the real one lacks, and can choose the wrong order."], "caution": "The crystal's structure or ground state is in some doubt; see the notes after the results.", "values": {"log_moment_slope_with_log_volume": 1.16, "hydrostatic_bulk_modulus_GPa": 119}, "structure": {"cell": {"a": 2.807, "c": 20.258}, "sites": [["Ti", "1a", 0, 0, 0], ["Ti", "2g", 0, 0, 0.201], ["Ti", "2g", 0, 0, 0.4034], ["Zn", "1d", 0.5, 0.5, 0.5], ["Al", "2h", 0.5, 0.5, 0.1006], ["Al", "2h", 0.5, 0.5, 0.3018]], "relaxed_in": "r²SCAN", "starting_structure": "a calculated one from the Alexandria database"}, "ground_state": {"method": "r²SCAN", "program": "dft", "energy_above_hull_meV_per_atom": 0, "magnetic_order": "ferromagnetic", "kind_of_order_is_decided_in_this_method": false}, "notes_on_the_results": {"notes": ["With 2% less and more volume (steps of 0.02 in ln V), and the shape and atoms relaxed, in the same magnetic order, the pressure changes by +2.47 and −2.28 GPa, which is a bulk modulus of 119 GPa. Each 1% of volume changes a by 0.33% and c by 0.33%.", "The integral of the spin density's size, which is 0.23 μB per atom, changes by −2.13% when squeezed and by +2.51% when stretched, so d ln m/d ln V is 1.16. The net moment changes by −0.026 and +0.028 μB per formula unit.", "The remaining notes are on the crystal's structure and ground state.", "The magnetic order is undecided, since the lowest states are too close to rank with confidence."]}, "run_times": {"this_property": ["r²SCAN relaxation in a fixed cell, 5 runs (10 atoms, 676 k-points, spin-polarised): from 18 s (1 step) to 38 s (3 steps) on 16 vCPUs (AMD EPYC), summing to 2.3 min."]}}